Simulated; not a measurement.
{"formula": "Ti5Fe4Au", "space_group": "P4/mmm", "property": "Mössbauer parameters", "of": {"nucleus": "197Au"}, "method": {"name": "r²SCAN", "program": "dft", "known_error": "Those of linear gold(I) were 11 to 38% too small, and those of square-planar gold(III) up to 1.9 mm/s off, most of all where the measured one is near zero. These runs use the DFT code's usual PAW data, as the ground state did."}, "notes": ["The hyperfine field rests on the calculated magnetic order, leaves out its orbital and dipolar parts, which can be as large, and isn't given as a value. It has hardly been tested at this nucleus, and may be several times off.", "Spin–orbit coupling is left out, which can move the gradients at and beside Au. In our tests it moved some heavy elements' by next to nothing, and Bi's in Bi₂Se₃ by over half.", "The gradients are those of the magnetic state, whose order, uneven filling of the orbitals or slight distortion can give a site a gradient or an asymmetry that the structure's symmetry forbids.", "The line was fitted to shifts from −1.47 to +2.45 mm/s, so one outside that range may be further off.", "The remaining notes are on the crystal's structure and ground state.", "r²SCAN puts the magnetic metals Cr, Fe and Co too low in energy beside many of their compounds, so one that has been made can seem unstable, most of all where that element is among its competing phases.", "r²SCAN can give a metal moments that are too large, or that the real one lacks, and can choose the wrong order."], "structure": {"cell": {"a": 3.013, "c": 15.631}, "sites": [["Ti", "1a", 0, 0, 0], ["Ti", "2g", 0, 0, 0.1902], ["Ti", "2g", 0, 0, 0.379], ["Fe", "2h", 0.5, 0.5, 0.0957], ["Fe", "2h", 0.5, 0.5, 0.289], ["Au", "1d", 0.5, 0.5, 0.5]], "relaxed_in": "r²SCAN", "starting_structure": "a calculated one from the Alexandria database"}, "values": {"sites": {"Au": {"isomer_shift_mm_per_s": null, "quadrupole_splitting_mm_per_s": -1.48, "Vzz_1e21_V_per_m2": -13.9, "asymmetry": 0, "Vzz_axis": "along c", "contact_hyperfine_field_T": null}}}, "ground_state": {"method": "r²SCAN", "program": "dft", "energy_above_hull_meV_per_atom": 30, "magnetic_order": "antiferromagnetic"}, "notes_on_the_results": {"notes": ["The parameters are for atoms at rest. Velocities are for the γ ray of 77.3 keV. The splitting has the sign of eQVzz, for the ground level's tabulated quadrupole moment Q of +547 mb (Stone, IAEA, INDC(NDS)-0833, 2021).", "At Au the isomer shift comes out as +4.96 mm/s.", "At Au the calculation gives a contact hyperfine field of zero.", "By Löwdin's projections in the DFT code, Au's d orbitals hold 9.59 electrons, and dxy + dx²−y² − (dxz + dyz)/2 − dz² is +0.01, with z along the axis of Vzz. These counts move charge from anions to cations, so they compare only between sites with like neighbours, and to about 0.03 electron. A positive imbalance makes Vzz more positive, but uneven p orbitals, which aren't counted, often outweigh it.", "The isomer shift is against a source in Pt, from the density at the nucleus by a straight line that is fitted to the measured shifts of 12 sites. It misses those by nearly a fifth of their range, so the shift isn't given as a value."]}, "run_times": {"this_property": ["r²SCAN single point with electric field gradients (20 atoms, 648 k-points, spin-polarised): 2.3 min on 16 vCPUs (Intel Xeon).", "r²SCAN single point with electric field gradients on a coarser k-mesh as a check (20 atoms, 324 k-points, spin-polarised): 3.5 min on 4 vCPUs (Intel Xeon).", "r²SCAN single point (20 atoms, 338 k-points, spin-polarised): 7.5 min on 16 vCPUs (AMD EPYC).", "Together these used 2.9 vCPU-hours."]}}